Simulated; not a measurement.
{"film": "amorphous In–Zn oxide (In:Zn = 2:1)", "defect": "one added H", "method": "Plane-wave PAW DFT in VASP 6.6.1, with the potentials In_d, Ga_d_GW, Zn, O and H, at 450 eV, in a periodic amorphous cell of about 72 metal atoms, made self-consistent at the one k-point (¼, ¼, ¼). Each run begins with a rough one in PBEsol, which in a charged cell gives a BRMIX warning, as it starts from neutral atoms. Every run is a single point at a structure that r²SCAN relaxed in our DFT code, in a cell that a learned potential had quenched. A defect's structure is a minimum from a search about one site. It needn't be the lowest there, nor its charge the stable one. The cell has one defect for about 100 O, and a uniform background cancels any charge. Its O are matched to the perfect film's by the least movement, which also names any vacant site, and a distance from the defect is from the nearest of that site and its H. r²SCAN and LAK are meta-GGAs, and HSE06 is a screened hybrid. A quadrupole coupling, as NMR sees it, is C_Q = eQV_zz/h, where V_zz is the largest principal value in size of the electric field gradient at the nucleus, with the atoms at rest and no spin. η is that tensor's asymmetry, from 0 to 1, and near 1 the sign of C_Q means little. Q is 2.85783 for ²H, −25.58 for ¹⁷O, 772 for ¹¹⁵In, 107 for ⁷¹Ga and 122 for ⁶⁷Zn, in mb (Pyykkö, Mol. Phys. 116, 1328, 2018), the last good to 8%. The cores are frozen, so their polarisation is left out. The atoms described are any H, any hydroxyl's O, the nearest metal to any H on metal and, where electrons are trapped, the nearby metal or pair of metals whose spheres gain most s electrons in r²SCAN. Beside an H, those must also match the metals that hold the electrons in our DFT code. If that leaves no O or no metal, the most changed one is added, which is that within 4 Å whose 1s level the defect moves most, up or down. In, Ga and Zn count as bonded to O within 2.65, 2.35 and 2.5 Å, and to H within 2.45, 2.2 and 2.25, and H to O within 1.3.", "film's_making": "The film is modelled by 8 cubic, periodic and stoichiometric cells of 168 atoms, with no surface and no hydrogen of their own. A learned potential cooled each from a melt, at 30 K/ps from 1,900 to 700 K, at no pressure. Most compositions were cooled more slowly, but those like this one then tend to crystallise. r²SCAN relaxed the cells to zero pressure, though a cube keeps a shear stress of about 1 GPa, and aged them: it put a vacancy (neutral, and +2) or a proton at each O, or a hydride beside each metal atom, relaxed, undid that and relaxed again, and kept any form that was over 0.04 eV lower with no O–O or metal–metal bond. A wider search can still find lower ones. A sputtered or ALD film isn't made so, and its structure may differ.", "known_errors": "Against PySCF's r²SCAN with all electrons in 11 small molecules, the gradients at In, Ga and Zn were on average 10 to 12% too small with the usual potentials, and 2 to 4% with semicore ones, which free the next s and p shells. With either they were about 4% too small at O, and 3% too large at H. In four cells of amorphous InGaZnO₄, semicore potentials raised In's by 10%, Ga's by 9% and Zn's by 4%. No value here is corrected for that. In five defects' cells with the usual potentials, a cutoff of 600 eV or four k-points moved an element's in r²SCAN by under 1% on average. No larger cell was tried, and no second code has repeated a film.", "lab_check": "Against seven measured couplings of Zn, Ga and O in crystalline oxides and hydroxides, r²SCAN's median miss was 20%, which misses our bar of 15%, LAK's 20% and HSE06's 18%. r²SCAN's were 20 to 26% too small at three Ga, 43% at the one Zn, and up to 17% too large at three O. With semicore potentials, which we tried afterwards, its median miss was 18%. We found none at In or H, or in a film.", "series": "Quadrupole couplings: added H atoms in amorphous In–Zn oxide (In:Zn = 2:1)", "cell": {"name": "cell 4, site 144", "atoms_with_no_defect": "In48 Zn24 O96", "side_Å": 13.02, "film's_density_g/cm³": 6.48}, "charge": "−1", "hydrogen_is": "H on metal", "atoms_within_4_Å_of_the_defect_or_described_below,_by_their_numbers_in_this_cell,_xyz_in_Å": "H 168: 0.00 0.00 0.00; In 16: 1.40 -1.12 0.45; In 11: -0.79 1.24 -1.29; O 86: -2.33 0.23 1.38; O 103: 0.96 0.95 -2.42; O 111: -0.77 2.67 0.32; O 132: 0.13 -2.00 1.99; O 99: -1.87 -0.45 -2.13; Zn 52: -1.00 -2.12 -1.66; O 115: 0.83 -2.44 -1.27; O 144: 2.28 2.01 0.45; Zn 54: -1.28 -0.72 2.70; O 106: 2.89 -0.51 -1.14; O 91: 2.40 -0.26 2.17; O 156: -2.22 -2.52 -0.06; In 7: -3.30 -0.59 -0.34; In 39: 1.64 -1.20 -2.82; Zn 69: 0.96 3.35 0.83; In 24: 2.83 1.68 -1.52; In 32: -2.30 2.24 1.85; Zn 49: -0.87 -3.44 1.10; O 97: -3.27 1.53 -1.05; O 80: -0.50 0.76 3.76", "about_this_form": ["This form came from a search for H on metal, which usually isn't the lowest at this charge: in r²SCAN a hydroxyl beside a metal–metal bond is often lower."], "nuclei": [{"nucleus": "²H of atom 168", "is": "an H on metal", "neighbours_(and_how_many_O_each_metal_has)": "In at 1.84 Å (5 O), In at 1.96 Å (5 O); nearest O at 2.72 and 2.77 Å", "C_Q_MHz": {"r²SCAN": 0.067, "LAK": 0.069, "HSE06": 0.069}, "η": {"r²SCAN": 0.07, "LAK": 0.07, "HSE06": 0.07}}, {"nucleus": "¹⁷O of atom 144", "is": "the most changed O within 4 Å", "neighbours_(and_how_many_O_each_metal_has)": "Zn at 1.92 Å (4 O), In at 2.05 Å (5 O), In at 2.07 Å (6 O)", "from_the_defect_Å": 3.07, "in_the_perfect_film": "Zn at 1.98 Å (4 O), In at 2.12 Å (6 O), In at 2.12 Å (5 O), In at 2.59 Å (6 O)", "moved_from_there_Å": 0.33, "in_the_perfect_film_in_r²SCAN": {"C_Q_MHz": -2.21, "η": 0.25}, "C_Q_MHz": {"r²SCAN": 4.85, "LAK": 4.48, "HSE06": 5.11}, "η": {"r²SCAN": 0.58, "LAK": 0.59, "HSE06": 0.61}}, {"nucleus": "¹¹⁵In of atom 16", "is": "the nearest metal to an H on metal", "neighbours": "O at 2.17, 2.18, 2.20, 2.24 and 2.27 Å; H at 1.84 Å; nearest metal In at 3.22 Å", "from_the_defect_Å": 1.84, "in_the_perfect_film": "O at 2.03, 2.06, 2.22, 2.22, 2.28 and 2.59 Å; nearest metal In at 3.14 Å", "moved_from_there_Å": 0.38, "in_the_perfect_film_in_r²SCAN": {"C_Q_MHz": -351, "η": 0.58}, "C_Q_MHz": {"r²SCAN": 153, "LAK": 151, "HSE06": 158}, "η": {"r²SCAN": 0.78, "LAK": 0.81, "HSE06": 0.74}}], "other_atoms_within_4_Å": {"columns": "the atom (and its neighbours), its distance from the defect in Å, C_Q in MHz in the perfect film in r²SCAN, the same here in r²SCAN, LAK and HSE06, and η here in r²SCAN", "rows": ["In 11 (5 O and 1 H, was 6 O) 1.96 136 -118 -117 -126 0.82", "O 86 (In2Zn) 2.72 5.75 6.22 5.81 6.45 0.45", "O 103 (In3Zn) 2.77 2.26 1.54 1.42 1.60 0.75", "O 111 (In2Zn2) 2.80 -2.97 2.61 2.45 2.75 0.67", "O 132 (InZn3) 2.82 -1.87 1.74 1.66 1.83 0.86", "O 99 (In3Zn) 2.87 3.07 2.51 2.42 2.60 0.35", "Zn 52 (4 O, was 5 O) 2.87 -18.6 -23.1 -23.5 -24.0 0.99", "O 115 (In3Zn) 2.87 3.40 -0.32 -0.31 -0.35 0.28", "Zn 54 (4 O) 3.08 16.8 17.9 18.2 18.3 0.72", "O 106 (In4) 3.15 1.68 1.58 1.47 1.63 0.63", "O 91 (In4) 3.25 2.50 -2.29 -2.16 -2.38 0.96", "O 156 (In2Zn2) 3.35 2.08 1.86 1.68 2.02 0.87", "In 7 (6 O) 3.37 84 95 93 99 0.39", "In 39 (6 O) 3.47 -164 -215 -213 -227 0.99", "Zn 69 (4 O) 3.58 22.7 20.5 21.0 20.9 0.26", "In 24 (6 O) 3.62 145 -192 -191 -202 0.79", "In 32 (5 O) 3.70 -316 -300 -297 -318 0.68", "Zn 49 (4 O) 3.71 -8.3 9.7 9.8 9.8 0.70", "O 97 (In2Zn2, was In2Zn3) 3.76 1.84 1.57 1.47 1.62 0.64", "O 80 (In2Zn) 3.87 3.91 3.68 3.40 3.91 0.53"]}, "run_times": ["r²SCAN ground state, with core levels and field gradients, in VASP, 2 runs (168 to 169 atoms): 651 to 707 s each on 16 vCPUs (AMD EPYC).", "LAK ground state, with core levels and field gradients, in VASP (169 atoms): 809 s on 16 vCPUs (AMD EPYC).", "HSE06 ground state, with core levels and field gradients, in VASP (169 atoms): 2,049 s on 16 vCPUs (Intel Xeon)."]}